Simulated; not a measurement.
{"material": "GaP₀.₅₆₂₅Sb₀.₄₃₇₅/Ge₀.₉₆₈₇₅Sn₀.₀₃₁₂₅ on Ge(110)", "family": "junctions between semiconductors of different families", "design": {"substrate": "Ge", "face": "110", "first": "GaP0.5625Sb0.4375", "second": "Ge0.96875Sn0.03125"}, "junction": "GaP₀.₅₆₂₅Sb₀.₄₃₇₅/Ge₀.₉₆₈₇₅Sn₀.₀₃₁₂₅ on Ge(110)", "substrate": "Ge", "face": "110", "method": "VASP 6.6.1. Each layer is strained to the substrate's lattice and relaxed in r²SCAN+rVV10. Its band edges are HSE06's, plus the shift that spin–orbit coupling gives the valence edge in r²SCAN. A superlattice of the two, relaxed in r²SCAN, lines them up. An alloy's conduction edge is the centre of its lowest unfolded valley. In both layers, high levels have a lower weight in that centre, which falls to nothing between 1.2 and 1.6 eV above the mean energy of the lower half of the valley's weight. In both layers, the small cell gives only each valley's mean over its equivalent points, which is split as the same strain splits it in the parent crystals, by their HSE06 runs. A parent with no gap, or with no run under this sign of strain, takes a similar crystal's splitting. In group IV, X keeps the small cell's own splitting. An alloy's valence edge comes from the centre of its cell's three top levels, split again by the standard three-band formula, with its parents' calculated splitting under this strain and the cell's own strength of spin–orbit coupling.", "check_against_measurements": {"summary": "Against 14 measured junctions between families, the barrier for holes missed by 0.38 eV on average and by up to 0.75. Ten have germanium or its tin alloy as one side, six of them from one laboratory, and all ten steps came out too large in size. Only two join a III–V to a II–VI, and both came out about 0.2 eV too small. The other two, with silicon and copper chloride, came out 0.6 eV too small, and silicon-rich layers were left out of these rules after that was seen. Ten were measured on (001), where the offset depends on the interface's make-up, and all were calculated on (110). Barriers for electrons missed by 0.34 on average, their changes were no better than predicting none, and the gaps weren't scored.", "properties": {"barrier for holes": {"bar": "missed, with values 0.38 eV off on average against a bar of 0.34, though its error in a change is 0.17 where predicting no change has 0.49", "least_change_taken_as_resolved": "0.65 eV"}}, "failed": {"barrier for electrons": "an error in a change of 0.34 eV, against a bar of 0.17 and 0.33 for predicting no change"}}, "limits": "The atoms are at rest and the interfaces abrupt. Each layer is taken as coherent and uniform, whether or not it could be grown so. This method's gaps are mostly too small, by up to about 0.3 eV in cubic III–V compounds, 0.5 in cubic II–VI ones and 0.9 in ZnO, so it can close a narrow gap that is really open. Real interfaces between families mix and dope each other, which is left out. Against the centre of the top levels in cells of 256 atoms, in r²SCAN without spin–orbit coupling, an alloy's valence edge was mostly within 0.04 eV, but up to 0.12 too low in alloys of very unlike anions, whose highest, partly localised level lay up to 0.18 above it. The small cell also mixes the valleys, so the conduction edge can lie 0.3 eV or more above the cell's lowest level, and is then uncertain by about 0.1. The check against measurements was made without the lower weight of high levels or the parents' splitting of the valleys, so it doesn't test those steps.", "definition": "A barrier is the step in energy that a carrier meets in passing from the first layer into the second, as the mean of the superlattice's two interfaces. For electrons it is the second layer's conduction edge less the first's, and for holes the first layer's valence edge less the second's.", "barriers_eV": {"HSE06": {"electrons": -0.349, "holes": -0.364}, "HSE06 with spin–orbit coupling": {"electrons": -0.349, "holes": -0.346}}, "alignment_as_calculated": "of type I, with both carriers in the second layer, though its smaller barrier is near enough to zero for the method's error to change the type", "first_layer": {"material": "GaP0.5625Sb0.4375", "cell": "one special quasirandom structure of 32 atoms", "unstrained_a_by_Vegards_law_A": 5.73, "mean_strain_in_plane_percent": -1.4, "strain_along_growth_axis_percent": 0.78, "mean_tensile_stress_in_plane_GPa": -2.0, "mean_bond_lengths_A": {"Ga–P": 2.377, "Ga–Sb": 2.59}, "band_gap_eV": {"HSE06": 1.393, "HSE06 with spin–orbit coupling": 1.278}, "HSE06_valleys_above_conduction_edge_eV": {"L": [0.24, 0.24, 0.0, 0.0], "Δ": [0.15, 0.15, 0.01], "X": [0.22, 0.22, 0.06], "Γ": [0.17]}, "splitting_of_top_two_valence_bands_from_its_parents_under_this_strain_eV": 0.101, "small_cells_own_highest_level_above_the_valence_edge_eV": 0.145, "structure_before_relaxing": {"cell_A": [[7.99, 0.0, 0.0], [0.0, 11.3, 0.0], [0.0, 0.0, 8.172]], "symbols": ["Ga", "P", "Ga", "P", "Ga", "Sb", "Ga", "P", "Ga", "P", "Ga", "P", "Ga", "Sb", "Ga", "Sb", "Ga", "P", "Ga", "P", "Ga", "P", "Ga", "Sb", "Ga", "P", "Ga", "Sb", "Ga", "Sb", "Ga", "Sb"], "positions_A": [[0.0, 0.0, 1.022], [0.0, 1.412, 3.065], [1.998, 2.825, 3.065], [1.998, 4.238, 1.022], [0.0, 0.0, 5.108], [0.0, 1.412, 7.151], [1.998, 2.825, 7.151], [1.998, 4.238, 5.108], [0.0, 5.65, 1.022], [0.0, 7.062, 3.065], [1.998, 8.475, 3.065], [1.998, 9.888, 1.022], [0.0, 5.65, 5.108], [0.0, 7.062, 7.151], [1.998, 8.475, 7.151], [1.998, 9.888, 5.108], [3.995, 0.0, 1.022], [3.995, 1.412, 3.065], [5.993, 2.825, 3.065], [5.993, 4.238, 1.022], [3.995, 0.0, 5.108], [3.995, 1.412, 7.151], [5.993, 2.825, 7.151], [5.993, 4.238, 5.108], [3.995, 5.65, 1.022], [3.995, 7.062, 3.065], [5.993, 8.475, 3.065], [5.993, 9.888, 1.022], [3.995, 5.65, 5.108], [3.995, 7.062, 7.151], [5.993, 8.475, 7.151], [5.993, 9.888, 5.108]]}, "structure_after_relaxing": {"cell_A": [[7.99, 0.0, 0.0], [0.0, 11.3, 0.0], [0.0, 0.0, 8.167]], "symbols": ["Ga", "P", "Ga", "P", "Ga", "Sb", "Ga", "P", "Ga", "P", "Ga", "P", "Ga", "Sb", "Ga", "Sb", "Ga", "P", "Ga", "P", "Ga", "P", "Ga", "Sb", "Ga", "P", "Ga", "Sb", "Ga", "Sb", "Ga", "Sb"], "positions_A": [[0.158, 0.007, 1.186], [0.045, 1.498, 2.997], [2.011, 2.846, 3.045], [2.017, 4.187, 1.074], [-0.0, 0.167, 4.913], [0.022, 1.449, 7.18], [2.099, 2.99, 7.147], [2.026, 4.185, 5.033], [0.007, 5.477, 1.142], [0.051, 6.961, 3.005], [2.023, 8.362, 2.927], [2.035, 9.927, 1.131], [0.17, 5.62, 4.959], [0.063, 6.982, 7.18], [1.999, 8.664, 7.337], [2.017, 9.908, 5.056], [3.86, 0.129, 1.065], [3.955, 1.485, 3.029], [5.985, 2.711, 2.932], [5.967, 4.19, 1.107], [3.979, 0.278, 5.093], [3.935, 1.492, 7.203], [5.851, 2.864, 7.326], [5.979, 4.197, 5.071], [3.985, 5.506, 1.162], [3.946, 6.965, 3.002], [5.974, 8.197, 3.039], [5.978, 9.905, 1.088], [3.839, 5.653, 4.938], [3.943, 6.989, 7.178], [6.003, 8.495, 7.124], [5.959, 9.915, 5.0]]}}, "second_layer": {"material": "Ge0.96875Sn0.03125", "cell": "one special quasirandom structure of 32 atoms", "unstrained_a_by_Vegards_law_A": 5.678, "mean_strain_in_plane_percent": -0.49, "strain_along_growth_axis_percent": 0.32, "mean_tensile_stress_in_plane_GPa": -0.9, "mean_bond_lengths_A": {"Ge–Ge": 2.446, "Ge–Sn": 2.568}, "band_gap_eV": {"HSE06": 0.68, "HSE06 with spin–orbit coupling": 0.582}, "HSE06_valleys_above_conduction_edge_eV": {"L": [0.09, 0.09, 0.0, 0.0], "Γ": [0.05], "Δ": [0.32, 0.32, 0.27], "X": [0.48, 0.48, 0.39]}, "splitting_of_top_two_valence_bands_from_its_parents_under_this_strain_eV": 0.041, "small_cells_own_highest_level_above_the_valence_edge_eV": -0.001, "structure_before_relaxing": {"cell_A": [[7.99, 0.0, 0.0], [0.0, 11.3, 0.0], [0.0, 0.0, 8.054]], "symbols": ["Ge", "Ge", "Ge", "Ge", "Ge", "Ge", "Ge", "Ge", "Ge", "Ge", "Ge", "Ge", "Ge", "Ge", "Ge", "Ge", "Ge", "Ge", "Ge", "Ge", "Ge", "Ge", "Ge", "Ge", "Ge", "Ge", "Ge", "Ge", "Ge", "Sn", "Ge", "Ge"], "positions_A": [[0.0, 0.0, 1.007], [0.0, 1.412, 3.02], [1.998, 2.825, 3.02], [1.998, 4.238, 1.007], [0.0, 0.0, 5.034], [0.0, 1.412, 7.047], [1.998, 2.825, 7.047], [1.998, 4.238, 5.034], [0.0, 5.65, 1.007], [0.0, 7.062, 3.02], [1.998, 8.475, 3.02], [1.998, 9.888, 1.007], [0.0, 5.65, 5.034], [0.0, 7.062, 7.047], [1.998, 8.475, 7.047], [1.998, 9.888, 5.034], [3.995, 0.0, 1.007], [3.995, 1.412, 3.02], [5.993, 2.825, 3.02], [5.993, 4.238, 1.007], [3.995, 0.0, 5.034], [3.995, 1.412, 7.047], [5.993, 2.825, 7.047], [5.993, 4.238, 5.034], [3.995, 5.65, 1.007], [3.995, 7.062, 3.02], [5.993, 8.475, 3.02], [5.993, 9.888, 1.007], [3.995, 5.65, 5.034], [3.995, 7.062, 7.047], [5.993, 8.475, 7.047], [5.993, 9.888, 5.034]]}, "structure_after_relaxing": {"cell_A": [[7.99, 0.0, 0.0], [0.0, 11.3, 0.0], [0.0, 0.0, 8.055]], "symbols": ["Ge", "Ge", "Ge", "Ge", "Ge", "Ge", "Ge", "Ge", "Ge", "Ge", "Ge", "Ge", "Ge", "Ge", "Ge", "Ge", "Ge", "Ge", "Ge", "Ge", "Ge", "Ge", "Ge", "Ge", "Ge", "Ge", "Ge", "Ge", "Ge", "Sn", "Ge", "Ge"], "positions_A": [[0.0, 0.027, 1.023], [-0.0, 1.409, 3.021], [1.981, 2.804, 3.021], [1.981, 4.211, 1.023], [-0.0, 0.027, 5.018], [0.0, 1.411, 7.048], [1.998, 2.827, 7.048], [1.981, 4.211, 5.018], [-0.0, 5.656, 1.007], [0.0, 7.059, 3.021], [1.996, 8.475, 3.021], [1.982, 9.908, 1.022], [-0.0, 5.656, 5.034], [-0.0, 7.069, 7.048], [1.914, 8.555, 7.048], [1.982, 9.908, 5.019], [3.995, 0.004, 1.007], [3.995, 1.409, 3.021], [6.01, 2.804, 3.021], [6.009, 4.211, 1.023], [3.995, 0.004, 5.034], [3.995, 1.41, 7.048], [5.993, 2.827, 7.048], [6.009, 4.211, 5.018], [3.995, 5.575, 1.093], [3.995, 7.052, 3.021], [5.994, 8.475, 3.021], [6.009, 9.908, 1.022], [3.995, 5.575, 4.948], [3.995, 7.057, 7.048], [6.077, 8.555, 7.048], [6.009, 9.908, 5.019]]}}, "superlattice_before_relaxing": {"cell_A": [[7.99, 0.0, 0.0], [0.0, 11.3, 0.0], [0.0, 0.0, 32.445]], "symbols": ["Ga", "P", "Ga", "P", "Ga", "Sb", "Ga", "P", "Ga", "P", "Ga", "P", "Ga", "Sb", "Ga", "Sb", "Ga", "P", "Ga", "P", "Ga", "P", "Ga", "Sb", "Ga", "P", "Ga", "Sb", "Ga", "Sb", "Ga", "Sb", "Ga", "P", "Ga", "P", "Ga", "Sb", "Ga", "P", "Ga", "P", "Ga", "P", "Ga", "Sb", "Ga", "Sb", "Ga", "P", "Ga", "P", "Ga", "P", "Ga", "Sb", "Ga", "P", "Ga", "Sb", "Ga", "Sb", "Ga", "Sb", "Ge", "Ge", "Ge", "Ge", "Ge", "Ge", "Ge", "Ge", "Ge", "Ge", "Ge", "Ge", "Ge", "Ge", "Ge", "Ge", "Ge", "Ge", "Ge", "Ge", "Ge", "Ge", "Ge", "Ge", "Ge", "Ge", "Ge", "Ge", "Ge", "Sn", "Ge", "Ge", "Ge", "Ge", "Ge", "Ge", "Ge", "Ge", "Ge", "Ge", "Ge", "Ge", "Ge", "Ge", "Ge", "Ge", "Ge", "Ge", "Ge", "Ge", "Ge", "Ge", "Ge", "Ge", "Ge", "Ge", "Ge", "Ge", "Ge", "Ge", "Ge", "Sn", "Ge", "Ge"], "positions_A": [[0.158, 0.007, 1.186], [0.045, 1.498, 2.997], [2.011, 2.846, 3.045], [2.017, 4.187, 1.074], [7.99, 0.167, 4.913], [0.022, 1.449, 7.18], [2.099, 2.99, 7.147], [2.026, 4.185, 5.033], [0.007, 5.477, 1.142], [0.051, 6.961, 3.005], [2.023, 8.362, 2.927], [2.035, 9.927, 1.131], [0.17, 5.62, 4.959], [0.063, 6.982, 7.18], [1.999, 8.664, 7.337], [2.017, 9.908, 5.056], [3.86, 0.129, 1.065], [3.955, 1.485, 3.029], [5.985, 2.711, 2.932], [5.967, 4.19, 1.107], [3.979, 0.278, 5.093], [3.935, 1.492, 7.203], [5.851, 2.864, 7.326], [5.979, 4.197, 5.071], [3.985, 5.506, 1.162], [3.946, 6.965, 3.002], [5.974, 8.197, 3.039], [5.978, 9.905, 1.088], [3.839, 5.653, 4.938], [3.943, 6.989, 7.178], [6.003, 8.495, 7.124], [5.959, 9.915, 5.0], [0.158, 0.007, 9.353], [0.045, 1.498, 11.164], [2.011, 2.846, 11.212], [2.017, 4.187, 9.241], [7.99, 0.167, 13.08], [0.022, 1.449, 15.347], [2.099, 2.99, 15.314], [2.026, 4.185, 13.2], [0.007, 5.477, 9.309], [0.051, 6.961, 11.172], [2.023, 8.362, 11.094], [2.035, 9.927, 9.298], [0.17, 5.62, 13.126], [0.063, 6.982, 15.346], [1.999, 8.664, 15.504], [2.017, 9.908, 13.223], [3.86, 0.129, 9.232], [3.955, 1.485, 11.196], [5.985, 2.711, 11.099], [5.967, 4.19, 9.274], [3.979, 0.278, 13.26], [3.935, 1.492, 15.37], [5.851, 2.864, 15.493], [5.979, 4.197, 13.238], [3.985, 5.506, 9.329], [3.946, 6.965, 11.169], [5.974, 8.197, 11.206], [5.978, 9.905, 9.255], [3.839, 5.653, 13.105], [3.943, 6.989, 15.345], [6.003, 8.495, 15.291], [5.959, 9.915, 13.167], [0.0, 0.027, 17.357], [0.0, 1.409, 19.355], [1.981, 2.804, 19.355], [1.981, 4.211, 17.357], [0.0, 0.027, 21.352], [0.0, 1.411, 23.382], [1.998, 2.827, 23.382], [1.981, 4.211, 21.352], [0.0, 5.656, 17.341], [0.0, 7.059, 19.355], [1.996, 8.475, 19.355], [1.982, 9.908, 17.356], [0.0, 5.656, 21.368], [0.0, 7.069, 23.382], [1.914, 8.555, 23.382], [1.982, 9.908, 21.353], [3.995, 0.004, 17.341], [3.995, 1.409, 19.355], [6.01, 2.804, 19.355], [6.009, 4.211, 17.357], [3.995, 0.004, 21.368], [3.995, 1.41, 23.382], [5.993, 2.827, 23.382], [6.009, 4.211, 21.352], [3.995, 5.575, 17.427], [3.995, 7.052, 19.355], [5.994, 8.475, 19.355], [6.009, 9.908, 17.356], [3.995, 5.575, 21.282], [3.995, 7.057, 23.382], [6.077, 8.555, 23.382], [6.009, 9.908, 21.353], [0.0, 0.027, 25.412], [0.0, 1.409, 27.41], [1.981, 2.804, 27.41], [1.981, 4.211, 25.412], [0.0, 0.027, 29.408], [0.0, 1.411, 31.438], [1.998, 2.827, 31.438], [1.981, 4.211, 29.408], [0.0, 5.656, 25.397], [0.0, 7.059, 27.41], [1.996, 8.475, 27.41], [1.982, 9.908, 25.412], [0.0, 5.656, 29.423], [0.0, 7.069, 31.438], [1.914, 8.555, 31.438], [1.982, 9.908, 29.408], [3.995, 0.004, 25.396], [3.995, 1.409, 27.41], [6.01, 2.804, 27.41], [6.009, 4.211, 25.412], [3.995, 0.004, 29.424], [3.995, 1.41, 31.438], [5.993, 2.827, 31.438], [6.009, 4.211, 29.408], [3.995, 5.575, 25.483], [3.995, 7.052, 27.41], [5.994, 8.475, 27.41], [6.009, 9.908, 25.412], [3.995, 5.575, 29.337], [3.995, 7.057, 31.438], [6.077, 8.555, 31.438], [6.009, 9.908, 29.408]]}, "superlattice_after_relaxing": {"cell_A": [[7.99, 0.0, 0.0], [0.0, 11.3, 0.0], [0.0, 0.0, 32.445]], "symbols": ["Ga", "P", "Ga", "P", "Ga", "Sb", "Ga", "P", "Ga", "P", "Ga", "P", "Ga", "Sb", "Ga", "Sb", "Ga", "P", "Ga", "P", "Ga", "P", "Ga", "Sb", "Ga", "P", "Ga", "Sb", "Ga", "Sb", "Ga", "Sb", "Ga", "P", "Ga", "P", "Ga", "Sb", "Ga", "P", "Ga", "P", "Ga", "P", "Ga", "Sb", "Ga", "Sb", "Ga", "P", "Ga", "P", "Ga", "P", "Ga", "Sb", "Ga", "P", "Ga", "Sb", "Ga", "Sb", "Ga", "Sb", "Ge", "Ge", "Ge", "Ge", "Ge", "Ge", "Ge", "Ge", "Ge", "Ge", "Ge", "Ge", "Ge", "Ge", "Ge", "Ge", "Ge", "Ge", "Ge", "Ge", "Ge", "Ge", "Ge", "Ge", "Ge", "Ge", "Ge", "Ge", "Ge", "Sn", "Ge", "Ge", "Ge", "Ge", "Ge", "Ge", "Ge", "Ge", "Ge", "Ge", "Ge", "Ge", "Ge", "Ge", "Ge", "Ge", "Ge", "Ge", "Ge", "Ge", "Ge", "Ge", "Ge", "Ge", "Ge", "Ge", "Ge", "Ge", "Ge", "Ge", "Ge", "Sn", "Ge", "Ge"], "positions_A": [[0.149, 0.034, 1.067], [0.048, 1.421, 2.961], [2.0, 2.779, 3.018], [1.979, 4.158, 1.06], [7.992, 0.083, 4.867], [0.023, 1.363, 7.135], [2.099, 2.906, 7.113], [2.029, 4.107, 5.008], [0.002, 5.545, 1.023], [0.05, 6.88, 2.991], [2.005, 8.279, 2.867], [1.975, 9.837, 1.053], [0.168, 5.53, 4.928], [0.061, 6.91, 7.137], [1.997, 8.59, 7.274], [2.028, 9.838, 4.99], [3.844, 0.005, 1.1], [3.95, 1.409, 3.019], [5.994, 2.636, 2.865], [6.012, 4.143, 1.037], [3.979, 0.222, 5.079], [3.939, 1.417, 7.181], [5.858, 2.785, 7.268], [5.973, 4.12, 5.009], [3.995, 5.443, 1.107], [3.938, 6.873, 2.979], [5.978, 8.099, 3.003], [6.008, 9.843, 1.076], [3.836, 5.581, 4.921], [3.945, 6.923, 7.148], [6.004, 8.429, 7.084], [5.949, 9.846, 4.95], [0.157, -0.071, 9.311], [0.048, 1.42, 11.12], [2.012, 2.775, 11.153], [2.017, 4.117, 9.192], [7.989, 0.073, 13.029], [0.006, 1.413, 15.274], [2.122, 2.931, 15.256], [2.026, 4.108, 13.143], [0.007, 5.406, 9.266], [0.054, 6.882, 11.134], [2.025, 8.283, 11.03], [2.034, 9.848, 9.236], [0.16, 5.539, 13.089], [0.029, 6.99, 15.274], [1.996, 8.614, 15.445], [2.021, 9.825, 13.148], [3.862, 0.047, 9.192], [3.956, 1.411, 11.142], [5.989, 2.631, 11.029], [5.971, 4.116, 9.211], [3.991, 0.18, 13.183], [3.963, 1.419, 15.269], [5.838, 2.826, 15.435], [5.983, 4.11, 13.162], [3.989, 5.431, 9.286], [3.949, 6.887, 11.129], [5.979, 8.117, 11.195], [5.979, 9.823, 9.234], [3.853, 5.564, 13.059], [3.97, 6.997, 15.257], [5.997, 8.56, 15.424], [5.966, 9.82, 13.174], [-0.001, -0.006, 17.477], [-0.007, 1.492, 19.392], [1.987, 2.875, 19.371], [2.029, 4.234, 17.342], [-0.0, 0.114, 21.399], [0.001, 1.498, 23.427], [1.996, 2.914, 23.416], [1.973, 4.288, 21.372], [0.001, 5.583, 17.47], [-0.007, 7.147, 19.374], [2.004, 8.563, 19.421], [2.021, 9.97, 17.419], [0.0, 5.75, 21.401], [0.003, 7.145, 23.427], [1.914, 8.632, 23.448], [1.972, 9.983, 21.421], [3.984, 0.122, 17.324], [3.998, 1.499, 19.377], [5.999, 2.889, 19.43], [5.956, 4.236, 17.412], [3.993, 0.067, 21.386], [3.992, 1.492, 23.404], [5.992, 2.911, 23.445], [6.015, 4.295, 21.418], [3.988, 5.655, 17.487], [3.995, 7.154, 19.394], [5.979, 8.577, 19.401], [5.961, 9.956, 17.377], [3.993, 5.644, 21.301], [3.992, 7.126, 23.408], [6.076, 8.625, 23.417], [6.016, 9.986, 21.402], [-0.0, 0.104, 25.449], [-0.001, 1.478, 27.452], [1.983, 2.867, 27.461], [1.984, 4.285, 25.462], [0.005, 0.119, 29.462], [0.025, 1.451, 31.525], [1.997, 2.898, 31.477], [1.987, 4.296, 29.445], [0.001, 5.731, 25.44], [-0.002, 7.141, 27.447], [1.998, 8.556, 27.475], [1.984, 9.989, 25.474], [0.016, 5.736, 29.455], [0.022, 7.057, 31.516], [1.923, 8.591, 31.49], [1.983, 9.992, 29.48], [3.996, 0.087, 25.429], [4.0, 1.478, 27.459], [6.011, 2.88, 27.483], [6.007, 4.288, 25.481], [3.995, 0.094, 29.495], [3.97, 1.45, 31.557], [5.994, 2.855, 31.498], [6.011, 4.295, 29.482], [3.994, 5.655, 25.52], [3.999, 7.135, 27.444], [5.995, 8.565, 27.419], [6.007, 9.989, 25.428], [3.99, 5.662, 29.371], [3.985, 7.041, 31.535], [6.082, 8.497, 31.313], [6.012, 9.994, 29.409]]}, "run_times": ["r²SCAN+rVV10 relaxation of a strained layer in VASP, 2 runs (32 atoms): 1,611 to 2,296 s each on 16 vCPUs (AMD EPYC).", "r²SCAN and HSE06 levels of a strained layer in VASP, 2 runs (32 atoms): 1,820 to 4,243 s each on 16 vCPUs (AMD EPYC).", "r²SCAN levels of a strained layer, without and with spin–orbit coupling, in VASP, 2 runs (32 atoms): 659 to 1,280 s each on 16 vCPUs (AMD EPYC).", "r²SCAN relaxation of the superlattice in VASP (128 atoms): 3,553 s on 60 vCPUs (Intel Xeon)."]}